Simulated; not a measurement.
{"formula": "Hf2In3", "space_group": "Fdd2", "property": "Bader charges", "method": {"name": "r²SCAN, with Bader's analysis of the density", "program": "our DFT code", "known_error": "In our tests on over 100 crystals, our DFT code's and VASP's mean charges of an element differed by 0.01 e in the median, and by about 0.3 e at most, in perchlorates, where our DFT code's match a calculation with all the electrons."}, "notes": ["Sites are numbered by element in the order of the structure's list, and are given only where an element's atoms differ by 0.05 e or more.", "A Bader charge is not an oxidation state: in a salt it's usually smaller, and in an alloy it also counts how the atoms share the space.", "Our own script averages the atoms' charges, and gives any maximum of the density on a bond between two like atoms of a non-metal or metalloid to those atoms.", "Electrons between the atoms, as in an electride, count as an atom's unless the density has a maximum there.", "The values leave out spin–orbit coupling."], "caution": "The crystal's structure or ground state is in some doubt; see the notes after the results.", "structure": {"cell": {"a": 10.284, "b": 14.589, "c": 5.798}, "sites": [["Hf", "16b", 0.0497, 0.1984, 0], ["In", "8a", 0, 0, 0.0885], ["In", "16b", 0.0604, 0.1075, 0.523]], "relaxed_in": "r²SCAN", "starting_structure": "a calculated one from the Alexandria database"}, "values": {"mean_charges_e": {"Hf": 1.09, "In": -0.72}, "charges_of_unlike_sites_e": {"In1": -0.79, "In2": -0.69}, "mean_basin_volumes_Å3": {"Hf": 18.1, "In": 24.2}}, "ground_state": {"method": "r²SCAN", "program": "our DFT code", "energy_above_hull_meV_per_atom": 58, "magnetic_order": "none"}, "notes_on_the_results": {"notes": ["The remaining notes are on the crystal's structure and ground state.", "Another structure of this formula, one from Alexandria in space group P4/m, lies 55 meV per atom below the crystal."]}, "run_times": {"this_property": ["Our DFT code, r²SCAN single point with Bader charges (10 atoms, 480 k-points): 95 s on 4 vCPUs (Intel Xeon)."]}}